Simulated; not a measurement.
{"formula": "MnS", "space_group": "F-43m", "property": "relaxed structure and ground state", "method": {"name": "vdW-DF2", "program": "VASP 6.6.1", "in_general": "The crystal is relaxed with density functional theory in VASP, a plane-wave PAW code, using vdW-DF2, a nonlocal van der Waals functional, with spin. DFT starts from a learned potential's guess (PET-MAD or PET-OMat) where that lies near the starting structure, and from the starting structure too where the guess goes far. A few collinear magnetic orders are tried wherever a moment survives, and the relaxation keeps the starting symmetry unless such an order lowers it. All this is at 0 K, for perfectly ordered crystals, without zero-point energy, spin–orbit coupling or a Hubbard U. VASP gives the energies, forces and stresses, and our own optimiser moves the atoms and the cell, with the stress corrected for the finite cutoff.", "caveats": ["This functional's exchange is a GGA's, which makes a magnetic insulator's gap far too narrow, or closes it. In our test rev-vdW-DF2 gave NiCl₂ 1.0 eV, where HSE06 gave 4.2."]}, "notes": ["This functional's exchange is a GGA's, which makes a magnetic insulator's gap far too narrow, or closes it. In our test rev-vdW-DF2 gave NiCl₂ 1.0 eV, where HSE06 gave 4.2."], "structure": {"cell": {"a": 5.612}, "sites": [["Mn", "4a", 0, 0, 0], ["S", "4c", 0.25, 0.25, 0.25]], "relaxed_in": "vdW-DF2", "starting_structure": "a measured one from the Crystallography Open Database", "before_relaxation": {"space_group": "F-43m", "cell": {"a": 5.6}, "sites": [["Mn", "4a", 0, 0, 0], ["S", "4c", 0.25, 0.25, 0.25]]}}, "values": {"volume_Å3_per_atom": 22.1, "density_g_per_cm3": 3.27, "formation_energy_eV_per_atom": -0.847, "band_gap_eV": 1.19, "least_direct_gap_eV": 1.36, "magnetic_order": "antiferromagnetic", "net_spin_moment_μB_per_formula_unit": 0.0, "largest_atomic_spin_moment_μB": 3.93}, "measured": ["Measured at an unlisted temperature: a = 5.600 Å (Wyckoff, Crystal Structures, volume 1, 1963; COD 9008854). The relaxed volume is 0.6% larger."], "notes_on_the_results": {"notes": ["Relaxed MnS: space group F-43m, 2 atoms in the primitive cell, 22.10 Å³ per atom, 3.27 g/cm³", "Neighbours: Mn has 4 S at 2.43 Å [MnS₄ tetrahedron]. S has 4 Mn at 2.43 Å. The shortest Mn–Mn distance is 3.97 Å.", "Formation energy: −0.847 eV per atom, from antiferromagnetic γ-Mn (space group I4/mmm, not its usual form) and orthorhombic S₈ (space group Fddd).", "Magnetism: antiferromagnetic, with no net moment. Spins are opposed in 2/3 of the Mn–Mn pairs at 3.97 Å and in 1/3 at 5.61 Å. The moments within atomic spheres, whose radii are about 0.4 of each atom's shortest bond and so grow with it, are Mn ±3.93 μB.", "This is the lowest state found from five collinear starts. On the structure relaxed from parallel spins, rougher runs with fewer k-points give the states these energies in meV per Mn, by the share of Mn–Mn pairs that are opposed: this order (2/3 at 4.08 Å and 1/3 at 5.76 Å), −252; 2/3 at 4.08 Å and none at 5.76 Å, −247; 7/12 at 4.08 Å and half at 5.76 Å, −224; half at 4.08 Å and all at 5.76 Å, −192; parallel, 0. With each relaxed and with the full k-points, this state lies 294 meV per Mn below parallel spins. In the list, the state at 0 is a metal.", "This order strains the crystal by up to 0.4%, which is averaged out in the structure above.", "Band gap (vdW-DF2): 1.19 eV, indirect. The least direct gap is 1.36 eV. That is in the zone of the magnetic cell, which is 4 times as large as the crystal's primitive cell and folds its bands."]}, "run_times": {"this_calculation": ["VASP, vdW-DF2 single point, 10 runs (spin-polarised): from 20 s (2 atoms, 5×5×5 k-mesh, light settings) to 2.5 min (8 atoms, 256 k-points, light settings) on 16 vCPUs, summing to 12 min.", "The learned potential PET-OMat, finite-difference Hessian to precondition DFT's relaxation, 5 runs: from 8 s (2 atoms) to 9 s (4 atoms) on 4 vCPUs (AMD EPYC), summing to 43 s.", "VASP, vdW-DF2 relaxation, 5 runs (spin-polarised): from 62 s (2 atoms, 13×13×13 k-mesh, 3 steps) to 4.2 min (8 atoms, 32 k-points, 4 steps) on 16 vCPUs, summing to 11 min.", "VASP, vdW-DF2 single point with band energies (8 atoms, 128 k-points, bands at 59 k-points, spin-polarised): 3.0 min on 16 vCPUs (Intel Xeon).", "Together these used 7.0 vCPU-hours."]}}